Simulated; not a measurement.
{"formula": "Ca2Mg12Al7", "space_group": "P-3", "property": "electric field gradients and quadrupole couplings", "method": {"name": "r²SCAN", "program": "dft", "known_error": "In our tests on 74 crystals, 83 quadrupole couplings of various elements lay typically 10% from the measured ones, and within 25% four times in five, though small ones can be far off."}, "notes": ["The gradients are for atoms at rest. Vzz is the tensor's principal value of largest size. A coupling is the size of eQVzz/h, for the isotope's tabulated quadrupole moment Q (Stone, IAEA, INDC(NDS)-0833, 2021). A site's number counts its element's sites in the structure's order."], "caution": "Some of these results are doubtful; see the notes after them.", "structure": {"cell": {"a": 12.568, "c": 3.317}, "sites": [["Ca", "2d", "1/3", "2/3", 0.2453], ["Mg", "6g", 0.0734, 0.4528, 0.7503], ["Mg", "6g", 0.0803, 0.2461, 0.2579], ["Al", "1a", 0, 0, 0], ["Al", "6g", 0.1346, 0.7107, 0.746]], "relaxed_in": "r²SCAN", "starting_structure": "a calculated one from the Alexandria database"}, "values": {"sites": {"Ca": {"Vzz_1e21_V_per_m2": null}, "Mg1": {"Vzz_1e21_V_per_m2": 0.44, "asymmetry": 0.83, "isotope": "25Mg", "quadrupole_coupling_size_MHz": 2.11, "highest_NQR_line_MHz": 0.573}, "Mg2": {"Vzz_1e21_V_per_m2": 0.61, "asymmetry": 0.52, "isotope": "25Mg", "quadrupole_coupling_size_MHz": 2.92, "highest_NQR_line_MHz": 0.835}, "Al1": {"Vzz_1e21_V_per_m2": 2.72, "asymmetry": 0.0, "Vzz_axis": "along c", "isotope": "27Al", "quadrupole_coupling_size_MHz": 9.64, "highest_NQR_line_MHz": 2.89}, "Al2": {"Vzz_1e21_V_per_m2": 2.36, "asymmetry": 0.34, "Vzz_axis": "along c", "isotope": "27Al", "quadrupole_coupling_size_MHz": 8.37, "highest_NQR_line_MHz": 2.46}}}, "ground_state": {"method": "r²SCAN", "program": "dft", "energy_above_hull_meV_per_atom": 66, "magnetic_order": "none"}, "notes_on_the_results": {"notes": ["In 10²¹ V/m², Vzz comes out as +0.19 (asymmetry 0.00) at Ca. That isn't given as a value, since it changes much with the k-points.", "By Löwdin's projections, Al1's p orbital along the axis of Vzz holds 0.86 electrons, and the two across it 1.24 each on average; Al2's p orbital along the axis of Vzz holds 0.85 electrons, and the two across it 1.23 each on average. These counts move charge from anions to cations, so they compare only between sites with like neighbours, and to about 0.03 electron. In our tests such counts followed large changes of a gradient, but not always those of about 10%.", "At Mg1 and Mg2, a coarser mesh of k-points may change the gradient by up to a quarter, or by 0.04 × 10²¹ V/m² where it is small.", "Where the asymmetry is near 1, Vzz's sign and axis say little."]}, "run_times": {"this_property": ["r²SCAN single point with electric field gradients, 2 runs (21 atoms): 6 s (240 k-points) and 9 s (405 k-points) on 16 vCPUs (AMD EPYC).", "r²SCAN single point (21 atoms, 240 k-points): 11 s on 16 vCPUs (AMD EPYC).", "Together these used 6.9 vCPU-minutes."]}}